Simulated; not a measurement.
{"formula": "C22H24N4O4Zn", "space_group": "P-1", "property": "refractive index and optical absorption", "method": {"name": "r²SCAN+rVV10 by independent particles, moved to HSE06's gap, without excitons, local fields, phonons or spin–orbit coupling", "program": "dft", "known_error": "In our tests on 54 crystals with direct gaps over 1.2 eV, it missed the refractive index measured below the gap by 3% on average, while Abbe numbers were about a quarter too high, and absorption near the edge was often only half the measured."}, "notes": ["Local fields would lower the index and the absorption most for light polarised perpendicular to its chains.", "The onsets share the error of HSE06's gap. In our tests on 150 semiconductors to which it gave 1 to 4 eV, HSE06 missed the measured gap by 0.3 eV on average, and was up to about 1 eV too narrow in ionic ones.", "Coordinates of k are in the reciprocal axes of the conventional cell.", "The remaining notes are on the crystal's structure and ground state.", "The gap in r²SCAN+rVV10 is typically 20 to 30% too narrow, by our tests."], "values": {"refractive_index_at_long_wavelengths": 1.78, "electronic_permittivity": 3.18, "refractive_index_at_589_nm": 1.88, "refractive_index_at_589_nm_by_polarisation": {"at 44° from b": 1.63, "at 30° from c": 1.89, "at 41° from a": 2.08}, "birefringence_at_long_wavelengths": 0.346, "birefringence_at_589_nm": 0.444, "abbe_number": null, "onset_of_direct_absorption_at_1_per_μm_eV": 2.45, "onset_above_band_gap_eV": 0.0, "onset_of_direct_absorption_at_10_per_μm_eV": 3.84, "direct_absorption_at_589_nm_per_μm": 0, "efficiency_of_an_ideal_solar_cell_0.5_μm_thick_by_direct_absorption_percent": 9.9}, "structure": {"cell": {"a": 6.21, "b": 9.044, "c": 10.099, "alpha": 86.32, "beta": 70.27, "gamma": 87.69}, "sites": [["N", "2i", 0.0613, 0.5457, 0.443], ["N", "2i", 0.2826, 0.1242, 0.8405], ["H", "2i", 0.0217, 0.3844, 0.2403], ["H", "2i", 0.1126, 0.1223, 0.6976], ["H", "2i", 0.2138, 0.0746, 0.3872], ["H", "2i", 0.2437, 0.2703, 0.3548], ["H", "2i", 0.224, 0.4714, 0.8382], ["H", "2i", 0.2478, 0.5165, 1.0012], ["H", "2i", 0.2711, 0.573, 0.5603], ["H", "2i", 0.2275, 0.7055, 0.1987], ["H", "2i", 0.4464, 0.145, 0.2459], ["H", "2i", 0.3962, 0.2796, 0.5138], ["H", "2i", 0.4569, 0.5768, 0.8433], ["H", "2i", 0.4796, 0.1365, 0.9685], ["Zn", "1a", 0, 0, 0], ["C", "2i", -0.0045, 0.713, 0.812], ["C", "2i", 0.1276, 0.1592, 0.2087], ["C", "2i", 0.1433, 0.701, 0.8919], ["C", "2i", 0.2357, 0.6003, 0.4625], ["C", "2i", 0.2655, 0.1644, 0.3057], ["C", "2i", 0.2622, 0.1629, 0.7149], ["C", "2i", 0.2736, 0.5571, 0.8928], ["C", "2i", 0.3698, 0.7402, 0.2273], ["C", "2i", 0.3925, 0.6979, 0.3573], ["C", "2i", 0.4197, 0.2504, 0.6138], ["C", "2i", 0.4647, 0.1712, 0.8674], ["O", "2i", 0.1344, 0.037, 0.1527], ["O", "2i", 0.1815, 0.802, 0.9617]], "relaxed_in": "r²SCAN+rVV10", "starting_structure": "a measured one from the Crystallography Open Database"}, "ground_state": {"method": "r²SCAN+rVV10", "program": "dft", "energy_above_hull_meV_per_atom": 210, "magnetic_order": "none"}, "notes_on_the_results": {"notes": ["Every transition is moved up by 0.94 eV, which makes the least direct gap 2.45 eV, as in HSE06. That is also its band gap.", "The transition across r²SCAN+rVV10's least direct gap, at the zone-boundary point k = (0.5, 0.5, 0.5), is weak: its Kane energy 2|p|²/m is 0.03 eV, as a mean over polarisations. The first transition at that point whose mean Kane energy is 1 eV or more lies 1.43 eV higher.", "Some polarisation reaches 1 per μm at 2.45 eV, and each has done so by 2.61 eV. But they don't all reach it at once until 4.32 eV.", "Up to 9 eV, the mean ε₂, smoothed, has 7 peaks, of which the lowest in energy and the most prominent are 0.30 at 2.8 eV, 6.5 at 3.9 eV, 3.7 at 4.6 eV and 2.4 at 7.5 eV.", "The mean index rises by 0.0693 from 656 to 486 nm, for an Abbe number of 12.7, which doesn't count, since the crystal absorbs at or near those wavelengths.", "Sunlight (AM1.5G) offers 6.8 mA/cm² above the band gap of 2.45 eV, of which a film 500 nm thick on a mirror, with no reflection at its front, absorbs 5.0. With only the radiative loss of a perfect absorber with that gap, a film's efficiency would be 9.9%.", "The remaining notes are on the crystal's structure and ground state.", "Its volume ends 6% smaller than in the measured structure from which it began. The calculation leaves out thermal and zero-point expansion."]}, "run_times": {"this_property": ["HSE06 single point with band energies (55 atoms, 30 k-points, bands at 6 k-points): 45 s on 32 vCPUs (AMD EPYC).", "r²SCAN+rVV10 single point with independent-particle optics, 2 runs (55 atoms, 40 k-points): 28 s (1 k-point for the optics, 71 empty bands) and 5.4 min (131 empty bands) on 16 vCPUs (AMD EPYC).", "Together these used 2.0 vCPU-hours."]}}